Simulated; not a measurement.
{"material": "amorphous Sm₀.₇Si₀.₃O₁.₆₅ on GaN", "family": "amorphous insulators on GaN and silicon carbide", "design": {"channel": "GaN", "host": "Sm", "guest": "Si", "share": 0.3, "nitrogen": 0}, "what": "one cell of amorphous Sm₀.₇Si₀.₃O₁.₆₅", "formula": "Sm26O61Si11", "method": "Quenched from the melt with the learned potential PET-MAD, which also gave the vibrations, and relaxed with its cell in r²SCAN (our DFT code). The gap with vibrations is from one snapshot, so its difference from the gap at rest is noisy. A gap is at Γ. It passes over one filled level for every 20 anions, and up to as many empty ones that are spread over fewer than ten atoms. The optical permittivity is from r²SCAN in VASP.", "check_against_measurements": {"summary": "Barriers for holes were compared with 18 photoemission values from three groups, mostly of simple oxides on GaN. A change of insulator within one group's values was 0.63 eV off, against 1.03 eV for predicting no change, but among the metal oxides alone it was hardly better than predicting no change. Barriers for electrons failed the same check (1.6 eV off, no better than no change), and oxynitrides, the interface's own dipole and the other properties are unchecked.", "properties": {"barrier for holes": {"bar": "missed, with an error in a change of 0.63 eV, where 0.5 was allowed and predicting no change gives 1.03", "least_change_taken_as_resolved": "0.65 eV"}}, "failed": {"barrier for electrons": "an error in a change of 1.63 eV, against a bar of 0.50 and 1.60 for predicting no change"}}, "known_limit": "Against 12 measured cases on GaN and SiC, ten of this method's conduction edges were within about 0.8 eV, as often high as low. MgO's was about 3 eV too low, and that of an oxide of Al and Ti 1.5 eV too high. So a change in the barrier for electrons between insulators was no better than predicting none. Where our DFT code holds a lanthanide's 4f shell in the core, it uses pslibrary's PAW files with an added f projector. That projector was set by agreement with VASP, so a repeat in VASP isn't wholly independent.", "caveats": ["The learned potential treated Sm as Y. DFT has Sm with its 4f shell in the core, so the edges leave out any 4f levels.", "By our own rule, a cell is partly crystallised if its cations' strongest Bragg peak is over half a perfect crystal's. Glassy ones have 0.15 to 0.4 of it, and some lie between.", "The hybrid's gaps of these glasses can miss those of real films by about 2 eV either way. Silica's is 9.9 eV against a measured 8.9 (Afanas'ev and Stesmans, 2000), and MgO's barriers on GaN are 2.3 eV for holes and 0.1 for electrons, against a measured 1.2 and 2.8 (Supardan and colleagues, 2019)."], "quench_ps": 13.8, "partly_crystallised": false, "density_g_cm3": 6.249, "optical_permittivity_zz": 3.649, "gap_ev": {"r2scan": 4.154, "hse06": 5.143, "dielectric_dependent_pbe0": 6.099, "dielectric_dependent_pbe0_with_vibrations": 6.017}, "cations": {"Si": {"anions_around": 4.0, "median_bond_angstrom": 1.629}, "Sm": {"anions_around": 7.154, "median_bond_angstrom": 2.411}}, "largest_force_left_ev_angstrom": 0.13, "structure_from_learned_potential": {"lattice_angstrom": [[11.198, 0.0, 0.0], [0.0, 11.198, 0.0], [0.0, 0.0, 11.198]], "sites_fractional": [["Si", 0.2198, 0.1286, 0.7782], ["O", 0.4084, 0.4549, 0.3906], ["O", 0.8248, 0.9016, 0.0365], ["Sm", 0.8022, 0.5457, 0.0041], ["Si", 0.9572, 0.2698, 0.3633], ["Sm", 0.0841, 0.8268, 0.3495], ["Sm", 0.312, 0.6261, 0.3781], ["Sm", 0.7214, 0.2508, 0.5458], ["O", 0.761, 0.7233, 0.5176], ["O", 0.429, 0.934, 0.045], ["O", 0.3998, 0.7789, 0.7674], ["Sm", 0.5185, 0.5157, 0.5742], ["O", 0.6335, 0.0525, 0.1413], ["O", 0.1681, 0.6105, 0.7802], ["O", 0.1892, 0.9261, 0.0945], ["Sm", 0.4477, 0.1123, 0.1455], ["Sm", 0.0516, 0.3299, 0.6026], ["O", 0.8173, 0.1777, 0.8967], ["Si", 0.225, 0.5734, 0.6499], ["Sm", 0.5495, 0.4645, 0.2029], ["O", 0.6817, 0.7768, 0.1586], ["O", 0.7004, 0.4441, 0.5826], ["O", 0.1646, 0.965, 0.491], ["O", 0.4844, 0.6717, 0.4701], ["Sm", 0.3382, 0.7995, 0.1634], ["Si", 0.4341, 0.3129, 0.4047], ["O", 0.3273, 0.0376, 0.7408], ["O", 0.7911, 0.4038, 0.8439], ["Sm", 0.7515, 0.0404, 0.3058], ["Si", 0.8245, 0.8119, 0.1519], ["Si", 0.9051, 0.6999, 0.5074], ["O", 0.4793, 0.2809, 0.2695], ["Sm", 0.4455, 0.1678, 0.6406], ["O", 0.8651, 0.6489, 0.8593], ["Si", 0.5432, 0.7581, 0.7952], ["Si", 0.5166, 0.0067, 0.418], ["O", 0.6029, 0.1227, 0.426], ["Sm", 0.9122, 0.5088, 0.2739], ["O", 0.8801, 0.2624, 0.6777], ["O", 0.7145, 0.5364, 0.2765], ["Sm", 0.0065, 0.0177, 0.5923], ["O", 0.0193, 0.1141, 0.0738], ["O", 0.2638, 0.3892, 0.989], ["O", 0.9336, 0.39, 0.4447], ["O", 0.0155, 0.3136, 0.8622], ["Sm", 0.947, 0.0022, 0.9235], ["Sm", 0.6174, 0.8953, 0.0117], ["O", 0.8967, 0.6876, 0.1313], ["O", 0.8942, 0.93, 0.7422], ["O", 0.0528, 0.8247, 0.9312], ["O", 0.0775, 0.0092, 0.2737], ["O", 0.9785, 0.4831, 0.0714], ["Sm", 0.6259, 0.7115, 0.3465], ["O", 0.1286, 0.1596, 0.6717], ["Sm", 0.0827, 0.3093, 0.0507], ["Sm", 0.0142, 0.7523, 0.7536], ["O", 0.2232, 0.6843, 0.5547], ["O", 0.525, 0.3158, 0.5192], ["O", 0.6123, 0.2031, 0.7184], ["O", 0.4575, 0.6436, 0.2242], ["O", 0.0156, 0.3231, 0.2425], ["O", 0.826, 0.2143, 0.3443], ["O", 0.6143, 0.9032, 0.3878], ["O", 0.9414, 0.6124, 0.6173], ["O", 0.5424, 0.7054, 0.9318], ["Sm", 0.6314, 0.2844, 0.9033], ["O", 0.3298, 0.2332, 0.4662], ["Si", 0.8808, 0.2853, 0.8222], ["Si", 0.1279, 0.0473, 0.143], ["O", 0.1542, 0.0755, 0.893], ["Sm", 0.7366, 0.9046, 0.6244], ["O", 0.1538, 0.881, 0.7193], ["Sm", 0.2217, 0.1026, 0.3745], ["O", 0.0468, 0.1917, 0.4494], ["O", 0.1754, 0.4629, 0.5752], ["O", 0.6224, 0.8804, 0.7944], ["Sm", 0.3013, 0.8641, 0.5923], ["O", 0.4108, 0.0247, 0.3203], ["O", 0.3616, 0.5378, 0.6864], ["Sm", 0.0831, 0.6657, 0.0456], ["O", 0.6498, 0.4221, 0.0463], ["O", 0.4609, 0.9868, 0.5505], ["O", 0.2315, 0.1497, 0.1692], ["O", 0.9698, 0.8274, 0.5329], ["O", 0.8148, 0.0443, 0.5272], ["O", 0.2866, 0.8165, 0.356], ["O", 0.4654, 0.412, 0.8649], ["Si", 0.3646, 0.3191, 0.9129], ["O", 0.3021, 0.2533, 0.7948], ["O", 0.6014, 0.6541, 0.7105], ["Sm", 0.3662, 0.5921, 0.8772], ["O", 0.9603, 0.6574, 0.3827], ["O", 0.4485, 0.2202, 0.9797], ["Sm", 0.2497, 0.8915, 0.8964], ["O", 0.2721, 0.7105, 0.9968], ["O", 0.8665, 0.8772, 0.2732], ["Sm", 0.7774, 0.5596, 0.7069], ["O", 0.1595, 0.6758, 0.2235]]}, "structure_after_r2scan": {"lattice_angstrom": [[10.09, 0.662, 0.181], [0.662, 11.727, -0.384], [0.181, -0.384, 11.725]], "sites_fractional": [["Si", 0.251, 0.1403, 0.8471], ["O", 0.4356, 0.4465, 0.3556], ["O", 0.8153, 0.9295, 0.0906], ["Sm", 0.7481, 0.6036, 0.0349], ["Si", 0.9664, 0.3063, 0.3552], ["Sm", 0.0053, 0.8752, 0.4148], ["Sm", 0.2629, 0.6104, 0.3638], ["Sm", 0.7592, 0.2157, 0.543], ["O", 0.7639, 0.6268, 0.4437], ["O", 0.4158, 0.9267, 0.0555], ["O", 0.4157, 0.7685, 0.75], ["Sm", 0.5904, 0.5183, 0.5269], ["O", 0.6282, 0.0875, 0.0334], ["O", 0.2006, 0.5984, 0.7847], ["O", 0.127, 0.9328, 0.0953], ["Sm", 0.4254, 0.1197, 0.1326], ["Sm", 0.022, 0.3816, 0.5985], ["O", 0.8784, 0.2012, 0.9081], ["Si", 0.2712, 0.5483, 0.6604], ["Sm", 0.5236, 0.4618, 0.169], ["O", 0.6629, 0.7813, 0.1365], ["O", 0.7767, 0.4116, 0.5974], ["O", 0.1628, 0.9695, 0.5117], ["O", 0.4626, 0.6694, 0.4579], ["Sm", 0.3108, 0.8015, 0.1659], ["Si", 0.4679, 0.3098, 0.3777], ["O", 0.3997, 0.0905, 0.8775], ["O", 0.7161, 0.3454, 0.8106], ["Sm", 0.7672, 0.0917, 0.2497], ["Si", 0.8095, 0.8231, 0.1703], ["Si", 0.8951, 0.6574, 0.5108], ["O", 0.5444, 0.2454, 0.2605], ["Sm", 0.4032, 0.2461, 0.6269], ["O", 0.8944, 0.6422, 0.8778], ["Si", 0.5748, 0.7513, 0.7635], ["Si", 0.5212, 0.0088, 0.4283], ["O", 0.6513, 0.0776, 0.4225], ["Sm", 0.9514, 0.5412, 0.2561], ["O", 0.9204, 0.219, 0.6813], ["O", 0.7082, 0.5444, 0.2177], ["Sm", 0.0501, 0.039, 0.6717], ["O", 0.9574, 0.1252, 0.1144], ["O", 0.2706, 0.4718, 0.9834], ["O", 0.9597, 0.4344, 0.4179], ["O", 0.9624, 0.3896, 0.811], ["Sm", 0.9473, 0.9905, 0.9509], ["Sm", 0.6161, 0.9007, 0.9822], ["O", 0.9126, 0.7107, 0.1387], ["O", 0.8859, 0.9505, 0.7698], ["O", 0.0599, 0.8118, 0.9159], ["O", 0.0166, 0.0246, 0.2973], ["O", 0.9427, 0.4844, 0.0585], ["Sm", 0.6077, 0.7207, 0.3315], ["O", 0.2254, 0.1716, 0.7164], ["Sm", 0.007, 0.3009, 0.038], ["Sm", 0.0137, 0.7448, 0.7406], ["O", 0.2276, 0.6458, 0.5708], ["O", 0.5557, 0.3169, 0.4943], ["O", 0.6168, 0.1466, 0.6826], ["O", 0.439, 0.6474, 0.2234], ["O", 0.02, 0.3303, 0.2283], ["O", 0.8276, 0.2473, 0.3481], ["O", 0.5642, 0.8816, 0.4752], ["O", 0.941, 0.5829, 0.6208], ["O", 0.6036, 0.6903, 0.8852], ["Sm", 0.5993, 0.2038, 0.8767], ["O", 0.3374, 0.256, 0.419], ["Si", 0.8696, 0.2863, 0.8032], ["Si", 0.0807, 0.049, 0.1738], ["O", 0.1404, 0.0567, 0.8788], ["Sm", 0.7238, 0.9498, 0.6276], ["O", 0.1722, 0.8657, 0.7092], ["Sm", 0.2277, 0.0966, 0.3954], ["O", 0.0516, 0.2326, 0.4498], ["O", 0.2337, 0.4208, 0.618], ["O", 0.624, 0.8769, 0.7837], ["Sm", 0.3293, 0.8226, 0.5595], ["O", 0.4511, 0.0057, 0.303], ["O", 0.4338, 0.524, 0.6774], ["Sm", 0.0896, 0.6259, 0.9991], ["O", 0.5843, 0.4954, 0.9928], ["O", 0.407, 0.0653, 0.5244], ["O", 0.208, 0.1187, 0.1964], ["O", 0.8816, 0.7908, 0.5681], ["O", 0.8861, 0.0269, 0.5389], ["O", 0.232, 0.8036, 0.3563], ["O", 0.416, 0.33, 0.827], ["Si", 0.3332, 0.3436, 0.9495], ["O", 0.2123, 0.2582, 0.939], ["O", 0.652, 0.6642, 0.6653], ["Sm", 0.4202, 0.5721, 0.8801], ["O", 0.0129, 0.6633, 0.4121], ["O", 0.4352, 0.293, 0.0433], ["Sm", 0.2638, 0.8691, 0.8896], ["O", 0.2978, 0.7102, 0.9931], ["O", 0.8031, 0.8735, 0.3013], ["Sm", 0.7815, 0.5299, 0.7629], ["O", 0.1507, 0.5976, 0.1974]]}, "run_times": ["r²SCAN and HSE06 on the channel's crystal in our DFT code (4 atoms): 11 s on 16 vCPUs (Intel Xeon).", "melt, quench and vibrations of the glass with PET-MAD, 6 runs (98 atoms): 965 to 2,039 s each on 4 vCPUs (AMD EPYC, Intel Xeon).", "r²SCAN relaxation of the glass in our DFT code, 6 runs (98 atoms): 148 to 1,023 s each on 16 vCPUs (Intel Xeon).", "levels of the glass in our DFT code, once with HSE06 and twice with dielectric-dependent PBE0, 6 runs (98 atoms): 251 to 638 s each on 16 vCPUs (Intel Xeon).", "melt and quench of the insulator on the channel with PET-MAD, 10 runs (283 atoms): 1,147 to 3,467 s each on 16 vCPUs (AMD EPYC).", "r²SCAN relaxation of the stack in our DFT code, 10 runs (373 atoms): 385 to 1,475 s each on 16 vCPUs (AMD EPYC, Intel Xeon)."]}